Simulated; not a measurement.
{"formula": "La3InO3", "space_group": "C2/m", "property": "electric field gradients and quadrupole couplings", "method": {"name": "r²SCAN", "program": "dft", "known_error": "In our tests on 74 crystals, 83 quadrupole couplings of various elements lay typically 10% from the measured ones, and within 25% four times in five, though small ones can be far off."}, "notes": ["The gradients are for atoms at rest. Vzz is the tensor's principal value of largest size. A coupling is the size of eQVzz/h, for the isotope's tabulated quadrupole moment Q (Stone, IAEA, INDC(NDS)-0833, 2021). A site's number counts its element's sites in the structure's order.", "Spin–orbit coupling is left out, which can move the gradients at and beside In. In our tests it moved some heavy elements' by next to nothing, and Bi's in Bi₂Se₃ by over half."], "values": {"sites": {"La1": {"Vzz_1e21_V_per_m2": 16.8, "asymmetry": 0.05, "isotope": "139La", "quadrupole_coupling_size_MHz": 83.7, "highest_NQR_line_MHz": 17.9}, "La2": {"Vzz_1e21_V_per_m2": 12.6, "asymmetry": 0.48, "isotope": "139La", "quadrupole_coupling_size_MHz": 62.8, "highest_NQR_line_MHz": 13.1}, "La3": {"Vzz_1e21_V_per_m2": 21.3, "asymmetry": 0.77, "isotope": "139La", "quadrupole_coupling_size_MHz": 106, "highest_NQR_line_MHz": 21.4}, "In": {"Vzz_1e21_V_per_m2": -20.2, "asymmetry": 0.62, "Vzz_axis": "at 89° to its shortest bond (to In)", "isotope": "115In", "quadrupole_coupling_size_MHz": 376, "highest_NQR_line_MHz": 60.7}, "O1": {"Vzz_1e21_V_per_m2": 2.17, "asymmetry": 0.02, "isotope": "17O", "quadrupole_coupling_size_MHz": 1.34, "highest_NQR_line_MHz": 0.403}, "O2": {"Vzz_1e21_V_per_m2": -0.68, "asymmetry": 0.6, "isotope": "17O", "quadrupole_coupling_size_MHz": 0.422, "highest_NQR_line_MHz": 0.119}, "O3": {"Vzz_1e21_V_per_m2": 0.94, "asymmetry": 0.42, "isotope": "17O", "quadrupole_coupling_size_MHz": 0.579, "highest_NQR_line_MHz": 0.168}}}, "structure": {"cell": {"a": 14.903, "b": 4.02, "c": 12.625, "beta": 122.76}, "sites": [["La", "4i", 0.1257, 0, 0.3953], ["La", "4i", 0.1254, 0, 0.9328], ["La", "4i", 0.3467, 0, 0.3012], ["In", "4i", 0.4038, 0, 0.852], ["O", "4i", 0.0617, 0, 0.6829], ["O", "4i", 0.3068, 0, 0.0979], ["O", "4i", 0.3264, 0, 0.4843]], "relaxed_in": "r²SCAN", "starting_structure": "a guess, made by putting other elements into another crystal's structure, and relaxing or resizing it with learned potentials"}, "ground_state": {"method": "r²SCAN", "program": "dft", "energy_above_hull_meV_per_atom": 7, "magnetic_order": "none"}, "notes_on_the_results": {"notes": ["By Löwdin's projections, In's p orbital along the axis of Vzz holds 1.04 electrons, and the two across it 0.72 each on average. These counts move charge from anions to cations, so they compare only between sites with like neighbours, and to about 0.03 electron. In our tests such counts followed large changes of a gradient, but not always those of about 10%.", "At La1, La2, La3, O1, O2 and O3, a coarser mesh of k-points may change the gradient by up to a quarter, or by 0.04 × 10²¹ V/m² where it is small."]}, "run_times": {"this_property": ["r²SCAN single point with electric field gradients, 2 runs (14 atoms): 14 s (288 k-points) and 25 s (625 k-points) on 16 vCPUs (AMD EPYC).", "r²SCAN single point (14 atoms, 288 k-points): 22 s on 16 vCPUs (AMD EPYC).", "Together these used 16 vCPU-minutes."]}}